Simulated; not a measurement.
{"formula": "C16H12Ag2N8", "space_group": "P-1", "property": "Bader charges", "method": {"name": "r²SCAN+rVV10, with Bader's analysis of the density", "program": "our DFT code", "known_error": "In our tests on over 100 crystals, our DFT code's and VASP's mean charges of an element differed by 0.01 e in the median, and by about 0.3 e at most, in perchlorates, where our DFT code's match a calculation with all the electrons."}, "notes": ["Sites are numbered by element in the order of the structure's list, and are given only where an element's atoms differ by 0.05 e or more.", "A Bader charge is not an oxidation state: in a salt it's usually smaller, and in an alloy it also counts how the atoms share the space.", "Our own script averages the atoms' charges, and gives any maximum of the density on a bond between two like atoms of a non-metal or metalloid to those atoms.", "The remaining notes are on the crystal's structure and ground state.", "The gap in r²SCAN+rVV10 is typically 20 to 30% too narrow, by our tests."], "structure": {"cell": {"a": 7.077, "b": 8.074, "c": 8.192, "alpha": 88.59, "beta": 71.57, "gamma": 72.58}, "sites": [["Ag", "2i", 0.0347, 0.3822, 0.2099], ["C", "2i", 0.1969, 0.8168, 0.4811], ["C", "2i", 0.2298, 0.9724, 0.0146], ["C", "2i", 0.2762, 0.6655, 0.0066], ["C", "2i", 0.3437, 0.805, 0.9361], ["C", "2i", 0.3556, 0.6498, 0.4893], ["C", "2i", 0.3613, 0.2597, 0.7294], ["C", "2i", 0.434, 0.3876, 0.6122], ["C", "2i", 0.4814, 0.2183, 0.2117], ["N", "2i", 0.1338, 0.1115, 0.0794], ["N", "2i", 0.2147, 0.5534, 0.0705], ["N", "2i", 0.2934, 0.5376, 0.6007], ["N", "2i", 0.335, 0.2348, 0.3336], ["H", "2i", 0.0402, 0.803, 0.5249], ["H", "2i", 0.1986, 0.92, 0.5646], ["H", "2i", 0.1909, 0.2992, 0.7783], ["H", "2i", 0.2287, 0.8607, 0.351], ["H", "2i", 0.4183, 0.2487, 0.8399], ["H", "2i", 0.4193, 0.1307, 0.661]], "relaxed_in": "r²SCAN+rVV10", "starting_structure": "a measured one from the Crystallography Open Database"}, "values": {"mean_charges_e": {"Ag": 0.71, "C": 0.53, "N": -1.32, "H": 0.05}, "charges_of_unlike_sites_e": {"C1": -0.03, "C2": 0.95, "C3": 0.95, "C4": 0.35, "C5": 0.56, "C6": -0.02, "C7": 0.57, "C8": 0.93, "N1": -1.33, "N2": -1.35, "N3": -1.29, "N4": -1.3}, "mean_basin_volumes_Å3": {"Ag": 20.6, "C": 9.3, "N": 17.9, "H": 6.6}}, "ground_state": {"method": "r²SCAN+rVV10", "program": "our DFT code", "energy_above_hull_meV_per_atom": 315, "magnetic_order": "none"}, "notes_on_the_results": {"notes": ["The basins leave out 2% of the cell, where the density is under 0.001 electrons per bohr³.", "The remaining notes are on the crystal's structure and ground state.", "Its volume ends 8% smaller and its cell's c ends 6% shorter than in the measured structure from which it began. The calculation leaves out thermal and zero-point expansion."]}, "run_times": {"this_property": ["Our DFT code, r²SCAN+rVV10 single point with Bader charges (38 atoms, 96 k-points): 29 s on 16 vCPUs (AMD EPYC)."]}}